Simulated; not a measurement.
{"formula": "Y(ClO4)3", "space_group": "P6_3/m", "property": "band gap under pressure", "method": {"name": "r²SCAN, from cells of slightly less and more volume with the shape and atoms relaxed, at 0 K", "program": "dft", "known_error": "In our tests of r²SCAN on nine mostly stiff crystals without moments, the gap's dE/d ln V was on average 1.0 eV from the measured one and its dE/dP 7 meV per GPa, though a soft crystal's error per GPa can be many times that."}, "notes": ["The remaining notes are on the crystal's structure and ground state.", "The gap in r²SCAN is typically 20 to 30% too narrow, by our tests."], "caution": "Some of these results are doubtful; see the notes after them.", "structure": {"cell": {"a": 9.485, "c": 5.561}, "sites": [["Y", "2c", "1/3", "2/3", 0.25], ["Cl", "6h", 0.3936, 0.0941, 0.25], ["O", "6h", 0.0811, 0.3839, 0.25], ["O", "6h", 0.2894, 0.16, 0.25], ["O", "12i", 0.1467, 0.6468, 0.5395]], "relaxed_in": "r²SCAN", "starting_structure": "a calculated one from the Materials Cloud three-dimensional crystals database, as copied in the data set Massive Atomic Diversity"}, "values": {"gap_slope_with_pressure_meV_per_GPa": null, "gap_slope_with_log_volume_eV": null, "least_direct_gap_slope_with_log_volume_eV": -2.94, "hydrostatic_bulk_modulus_GPa": 31.8}, "ground_state": {"method": "r²SCAN", "program": "dft", "energy_above_hull_meV_per_atom": 104, "band_gap_eV": 6.02, "magnetic_order": "none"}, "notes_on_the_results": {"notes": ["With 2% less and more volume (steps of 0.02 in ln V), and the shape and atoms relaxed, the pressure changes by +0.68 and −0.59 GPa, which is a bulk modulus of 31.8 GPa. Each 1% of volume changes a by 0.52% and c by −0.03%.", "The r²SCAN gap changes by +44 meV when squeezed and by −71 meV when stretched. Those make no single slope. The squeezed side alone gives a dE/d ln V of −2.21 eV and the stretched side −3.53, and neither counts as a result.", "The least direct gap changes by +56 meV when squeezed and by −62 meV when stretched, so its dE/d ln V is −2.94 eV and its dE/dP is 92.5 meV per GPa."]}, "run_times": {"this_property": ["r²SCAN relaxation in a fixed cell, 5 runs (32 atoms, 112 k-points): from 12 s (1 step) to 31 s (6 steps) on 16 vCPUs (AMD EPYC), summing to 95 s.", "r²SCAN single point with band energies, 3 runs (32 atoms, 36 k-points): from 11 s (bands at 31 k-points) to 13 s (bands at 30 k-points) on 16 vCPUs (AMD EPYC), summing to 36 s.", "Together these used 35 vCPU-minutes."]}}